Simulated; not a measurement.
{"formula": "Rh2WIn", "space_group": "P4/mmm", "property": "electric field gradients and quadrupole couplings", "method": {"name": "r²SCAN", "program": "dft", "known_error": "In our tests on 74 crystals, 83 quadrupole couplings of various elements lay typically 10% from the measured ones, and within 25% four times in five, though small ones can be far off."}, "notes": ["The gradients are for atoms at rest. Vzz is the tensor's principal value of largest size. A coupling is the size of eQVzz/h, for the isotope's tabulated quadrupole moment Q (Stone, IAEA, INDC(NDS)-0833, 2021).", "Spin–orbit coupling is left out, which can move the gradients at and beside W and In. In our tests it moved some heavy elements' by next to nothing, and Bi's in Bi₂Se₃ by over half.", "We haven't compared a gradient at W with measurement, so the known error doesn't cover it."], "caution": "Some of these results are doubtful; see the notes after them.", "structure": {"cell": {"a": 2.864, "c": 7.57}, "sites": [["Rh", "2g", 0, 0, 0.2368], ["W", "1c", 0.5, 0.5, 0], ["In", "1d", 0.5, 0.5, 0.5]], "relaxed_in": "r²SCAN", "starting_structure": "a calculated one from the Alexandria database"}, "values": {"sites": {"Rh": {"Vzz_1e21_V_per_m2": 2.91, "asymmetry": 0.0}, "W": {"Vzz_1e21_V_per_m2": 6.56, "asymmetry": 0.0}, "In": {"Vzz_1e21_V_per_m2": -4.67, "asymmetry": 0.0, "Vzz_axis": "along c", "isotope": "115In", "quadrupole_coupling_size_MHz": 87.1, "highest_NQR_line_MHz": 14.5}}}, "ground_state": {"method": "r²SCAN", "program": "dft", "energy_above_hull_meV_per_atom": 64, "magnetic_order": "none"}, "notes_on_the_results": {"notes": ["By Löwdin's projections, In's p orbital along the axis of Vzz holds 0.86 electrons, and the two across it 0.72 each on average. These counts move charge from anions to cations, so they compare only between sites with like neighbours, and to about 0.03 electron. In our tests an imbalance of under 0.2 electron followed the gradient poorly.", "At Rh and W, a coarser mesh of k-points may change the gradient by up to a quarter, or by 0.04 × 10²¹ V/m² where it is small."]}, "run_times": {"this_property": ["r²SCAN single point with electric field gradients (4 atoms, 15,680 k-points): 15 s on 16 vCPUs (AMD EPYC).", "r²SCAN single point with electric field gradients (4 atoms, 6,174 k-points): 23 s on 4 vCPUs (AMD EPYC).", "r²SCAN single point (4 atoms, 3,380 k-points): 21 s on 4 vCPUs (AMD EPYC).", "Together these used 6.9 vCPU-minutes."]}}